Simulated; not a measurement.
{"formula": "KNp(AsO4)2", "space_group": "C2/m", "property": "orbital make-up of the electronic states", "method": {"name": "r²SCAN+U (U = 1 eV on Np), with Löwdin's projections of the states", "program": "dft", "known_error": "We haven't tested it with a U on an f shell, and without a U another choice of orbitals often changes a share by 10 to 60% of itself, and typically moves a centre by 0.1 eV, or by 0.3 for an early metal's d and 0.7 for a metal's p."}, "notes": ["The DFT code projects the states on free atoms' orbitals, made orthogonal by Löwdin's method, and our own script averages over energy, so counts and shares are approximate.", "A shell's centre is the mean energy of the middle 80% of its filled states, over all its element's atoms, and its marks are the means around their 10% and 90% points. Its count includes its share of the bonds, so a formally empty shell has one too.", "What a shell has below the lowest energy that is counted, as in the 2s bands of N, O and F, is left out, so its count can be short.", "Energies are from the valence-band top, and states are counted down to −12 eV, or −17 for K 3p and As 4s. A shell may have gaps between its marks, so its centre is a mean and needn't be a level. Weight in a distant band can pull a mark far out, and the centre too.", "The U lowers the filled states of the shell that it acts on and raises the empty ones, so these figures depend on its size.", "In reality the 5f states of Np are much changed by spin–orbit coupling and by correlation, which are left out, so their figures are only a rough guide.", "The shares of the highest filled and the lowest empty state are means over any states that are degenerate with them. Those within 0.3 eV can differ, since a flatter band nearby can outweigh that state.", "The rest of the states lies in shells that aren't named, such as most elements' outer s, or in no orbital, as between the atoms. Most metals' empty p shells aren't projected on, so their neighbours' counts and shares take in part of that weight.", "The d shell of Np is wide enough to take in part of the neighbours' states, so its weight in the filled states can be too high.", "The remaining notes are on the crystal's structure and ground state.", "The ground state's moments on neptunium are the spins alone, without the orbital moments that spin–orbit coupling brings. The real moments on neptunium, and their order, may be quite different, or they may vanish.", "With spin–orbit coupling a gap in r²SCAN+U is usually too narrow, so it needn't be nearer the real one than the gap without.", "r²SCAN+U can choose the wrong magnetic order, or give one to a crystal that really has none."], "caution": "The crystal's structure or ground state is in some doubt; see the notes after the results.", "values": {"filled_shells": {"K 3p": {"electrons_per_atom": 6.0, "centre_eV": -11.01, "lower_mark_eV": -11.1, "upper_mark_eV": -11.0}, "Np 6d": {"electrons_per_atom": 1.5, "centre_eV": -3.97, "lower_mark_eV": -7.3, "upper_mark_eV": -2.3}, "Np 5f": {"electrons_per_atom": 3.5, "centre_eV": -1.43, "lower_mark_eV": -4.0, "upper_mark_eV": -0.2}, "As 4s": {"electrons_per_atom": 0.5, "centre_eV": -8.38, "lower_mark_eV": -9.4, "upper_mark_eV": -6.5}, "As 4p": {"electrons_per_atom": 1.2, "centre_eV": -4.66, "lower_mark_eV": -6.0, "upper_mark_eV": -1.9}, "O 2p": {"electrons_per_atom": 4.8, "centre_eV": -2.55, "lower_mark_eV": -5.7, "upper_mark_eV": -0.7}}, "shares_within_0.3_eV_of_the_valence_band_top_percent": {"Np 5f": 69, "O 2p": 28, "the rest": 3}, "shares_within_0.3_eV_of_the_conduction_band_bottom_percent": {"Np 5f": 83, "O 2p": 13, "As 4p": 1, "As 4s": 1, "the rest": 3}, "shares_of_the_highest_filled_state_percent": {"Np 5f": 59, "O 2p": 39, "the rest": 2}, "shares_of_the_lowest_empty_state_percent": {"Np 5f": 78, "O 2p": 12, "As 4p": 2, "As 4s": 1, "the rest": 7}, "other_spins_edge_below_the_valence_band_top_eV": 0.3, "other_spins_edge_above_the_conduction_band_bottom_eV": 0.8, "top_and_bottom_have_opposite_spins": false}, "structure": {"cell": {"a": 8.779, "b": 5.764, "c": 8.171, "beta": 94.49}, "sites": [["K", "2a", 0, 0, 0], ["Np", "2c", 0, 0, 0.5], ["As", "4i", 0.3696, 0, 0.7266], ["O", "4i", 0.2324, 0, 0.5597], ["O", "4i", 0.3013, 0, 0.9056], ["O", "8j", 0.0233, 0.2615, 0.3107]], "relaxed_in": "r²SCAN+U (U = 1 eV on Np)", "starting_structure": "a calculated one from the Alexandria database"}, "ground_state": {"method": "r²SCAN+U", "program": "dft", "energy_above_hull_meV_per_atom": 17, "magnetic_order": "ferromagnetic", "kind_of_order_is_decided_in_this_method": false}, "notes_on_the_results": {"notes": ["The highest energy at which K 3p holds most of the states is −10.94 eV, and the next band begins 1.75 eV above that.", "The remaining notes are on the crystal's structure and ground state.", "The crystal's relaxation moved far from the starting structure.", "The crystal's relaxation began in space group P-3m1 with 12 atoms in the primitive cell, and didn't keep that symmetry.", "The magnetic order is undecided, since the lowest states are too close to rank with confidence.", "The electrons with a U may settle in several states, and this is the lowest that a search found in this cell. An order of f orbitals can distort a crystal far more here than it really does."]}, "run_times": {"this_property": ["r²SCAN+U single point with density of states (12 atoms, 75 k-points, 1,008-point k-mesh for the density of states, spin-polarised): 3.1 min on 16 vCPUs (Intel Xeon)."]}}